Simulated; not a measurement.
{"formula": "Sb2O3", "space_group": "Pccn", "property": "point defect", "of": {"defect": "S on O's site", "site": ["O", "8e", 0.152, 0.0592, 0.8567]}, "method": {"name": "r²SCAN supercell at one k-point, searched from several starting structures in PBEsol, corrected for its size, and set against HSE06's band edges", "program": "VASP 6.6.1, with our DFT code for the band edges and the permittivity, and pydefect 0.10.1 for the correction"}, "notes": ["Charges from +2 to −2 were calculated, in a supercell of 80 atoms whose images lie 10.9 Å apart. There, at one mean-value k-point, away from Γ, VASP relaxed 20 defect structures with PBEsol, and then, with r²SCAN, the best at each charge that the defect held. A relaxation stops, often at its first step in the second functional, once it is predicted to gain under 4 meV more in the first or 8 meV in the second, and that gain is counted. One that runs out of steps may have up to 50 meV left. The size correction (after Kumagai and Oba) uses a static permittivity taken as 13 to over 200 by axis. In our DFT code's perturbation theory with r²SCAN a polar vibration is too near zero in frequency to fix the permittivity, and that vibration is taken as real and very soft. Of two sites it is on the one that is lowest at a charge of 0, by 0.72 eV in PBEsol. Its other charges were started only there, and on another site its levels may differ.", "O₂ is taken as no richer than at 1000 K and 1 bar, and all else is at 0 K.", "An electron that might trap itself beside it wasn't sought. Only the nearest neighbours are listed, so longer bonds may be left out. HSE06 often makes so wide a gap too narrow, by a few tenths of an eV or, in the widest, by over 2 eV, so levels may lie further from one edge or both than is given, and one just inside the true gap may be missed. The edges' error also passes into the formation energies of charged states, and of those with a shallow or localised carrier.", "The remaining notes are on the crystal's structure and ground state.", "The gap in r²SCAN is typically 20 to 30% too narrow, by our tests."], "caution": "Some of these results are doubtful; see the notes after them.", "structure": {"cell": {"a": 5.029, "b": 12.519, "c": 5.438}, "sites": [["Sb", "8e", 0.0465, 0.1274, 0.1786], ["O", "4c", 0.25, 0.25, 0.0247], ["O", "8e", 0.152, 0.0592, 0.8567]], "relaxed_in": "r²SCAN", "starting_structure": "a measured one from the Crystallography Open Database"}, "values": {"host_band_gap_eV": 3.19, "stable_charges": [0], "further_charges_may_be_stable": true, "transition_levels": [], "formation_energy_with_fermi_level_at_valence_band_top_eV": {"0": 0.66}, "formation_energy_with_fermi_level_in_mid_gap_eV": 0.66, "growth_for_these_energies": {"favours_the_defect": "most", "chemical_potentials_from_elements_at_0_K_eV": {"S": -0.16, "O": -1.98}, "in_equilibrium_with": ["solid Sb₂OS₂ from the Materials Project"]}}, "ground_state": {"method": "r²SCAN", "program": "our DFT code", "energy_above_hull_meV_per_atom": 0, "magnetic_order": "none"}, "notes_on_the_results": {"notes": ["Aligned by the mean electrostatic potential, HSE06's valence-band top lies 0.38 eV below r²SCAN's, and its conduction-band bottom 0.20 eV above r²SCAN's, whose gap is 2.61 eV with the supercell's settings. These values leave out spin–orbit coupling, which hardly changes the ground state's gap. Unless it is said below, a deep level stays put while those edges move, so its depth changes by that edge's shift.", "At a charge of 0, it has 3 Sb at 2.41 to 2.82 Å and 2 O at 2.92 Å, where O had 3 Sb at 1.99 to 2.55 Å and 2 O at 2.60 to 2.64 Å, and lies 0.4 Å off the site. At a charge of +2, it has 1 O at 1.70 Å, where O had 2 Sb at 1.99 to 2.02 Å (of which 2 Sb are now 2.43 to 2.82 Å away), and lies 0.6 Å off the site, and one O atom has moved 0.9 Å towards the defect's site. At a charge of −2, it has 3 Sb at 2.38 to 2.80 Å, where O had 3 Sb at 1.99 to 2.55 Å, and lies 0.5 Å off the site, and one Sb atom has moved 0.9 Å away from the defect's site. At a charge of +1 the defect has the localised hole. 27% of its orbital is on one Sb, with 25% on one S and 20% in all on two O nearby. The Sb's 4 bonds to O, of 2.02 to 2.51 Å, shorten by between 0.02 and 0.21 Å, and its bond to S, of 2.82 Å, shortens by 0.10 Å.", "The following capture's numbers are only for information, and aren't settled, since the energy of one of its two charges isn't. At a charge of −2 the defect can capture a hole from the valence-band top, which frees 2.53 eV. The atoms then move, by 8.7 amu^½ Å in mass-weighted distance, and give 0.79 eV to phonons, so the emission peaks at 1.74 eV. Of that relaxation, 0.27 eV is the correction for the cell's size, mostly for the ions' polarisation beyond it. The motion and its forces are only those within the cell. By the forces that set off that motion, the phonons' mean energy is 40 meV, and so the Huang–Rhys factor is 20. That makes the band 0.42 eV wide at half its height in the cold, and 0.52 eV at 300 K. The two states' parabolas cross 0.96 eV up, which is the classical barrier to capture without light. Any error in HSE06's gap passes into these energies. This capture is at the level (−1/−2), 2.53 eV above the valence-band top and 0.66 eV below the conduction-band bottom. That isn't among the levels above, since the state at a charge of −1 misses being stable by 0.18 eV where it comes nearest. In that state, with one unpaired electron and 33% of the atoms' spin on one Sb, it has 3 Sb at 2.45 to 2.77 Å and 3 O at 2.94 to 2.96 Å, where O had 3 Sb at 1.99 to 2.55 Å and 3 O at 2.60 to 2.89 Å, and lies 0.4 Å off the site.", "At a charge of +1 no opposite charge draws the hole, and the perfect crystal may trap one about as deeply, as it did in about half of our other such cases. So that charge's energy and levels aren't settled. At a charge of −2, but for the move of the conduction-band bottom to HSE06's, electrons are bound hardly more deeply than in the perfect crystal, if at all, and may lie on the host. So that charge isn't counted. Whether a charge more positive than 0 is stable isn't known, since that turns on an energy that this method can't give. Whether a charge more negative than 0 is stable isn't known, since that turns on an energy that this method can't give.", "These numbers aren't settled, and are only for information. With the Fermi level at the valence-band top, the formation energy came out at −0.50 eV at a charge of +2, 0.06 eV at +1, 3.56 eV at −1 and 6.08 eV at −2. A localised carrier's energy is from an orbital of the distorted cell without it, and moves with its band edge from r²SCAN to HSE06. Counted from the valence-band top, the runs put the level (+2/+1) at 0.55 eV, the level (+1/0) at 0.60 eV and the level (0/−2) at 2.71 eV.", "Another form of this crystal is 2 meV per atom lower, so this one may be unstable to a distortion that this supercell can't hold."], "on_the_method": {"known_error": "This sort of defect wasn't checked systematically, but donors' levels deeper than 0.1 eV were 0.4 eV from measured ones on average, and anion vacancies' 0.6 eV; formation energies were 0.5 eV off for Schottky and Frenkel pairs, nearly all in halides, and a like calculation of neutral oxygen vacancies was 0.8 eV off."}}, "run_times": {"this_property": ["Our DFT code, r²SCAN single point, 2 runs (20 atoms): 15 s (36 k-points) and 28 s (120 k-points) on 4 vCPUs (AMD EPYC).", "Our DFT code, HSE06 single point (20 atoms, 36 k-points): 77 s on 16 vCPUs (AMD EPYC).", "Our DFT code, r²SCAN single point with band energies (20 atoms, 64 k-points, bands at 4 k-points): 23 s on 4 vCPUs (AMD EPYC).", "Our DFT code, r²SCAN DFPT Γ-point phonons, permittivity and Born charges with their ground state (20 atoms, 48 k-points, further k-points of its own for the field's response): 67 s on 16 vCPUs (AMD EPYC).", "Our DFT code, r²SCAN DFPT Γ-point phonons with their ground state (20 atoms, 160 k-points): 1.9 min on 16 vCPUs (AMD EPYC).", "pydefect, finite-size charge corrections, 26 runs: 3 to 9 s each on 4 vCPUs (Intel Xeon), summing to 1.7 min.", "Its runs, timed or not, include those on the perfect crystal, and any on an element, but not those behind its hull of competing phases."]}}